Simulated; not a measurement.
{"formula": "Rb3KTl2Br6", "space_group": "C2/m", "property": "refractive index and optical absorption", "method": {"name": "r²SCAN+rVV10 by independent particles, moved to HSE06's gap, without excitons, local fields, phonons or spin–orbit coupling", "program": "dft", "known_error": "In our tests on 54 crystals with direct gaps over 1.2 eV, it missed the refractive index measured below the gap by 3% on average, while Abbe numbers were about a quarter too high, and absorption near the edge was often only half the measured."}, "notes": ["If p, d or f levels of Tl form a band edge, spin–orbit coupling mixes them, which can shrink the spread between polarisations.", "The onsets share the error of HSE06's gap. In our tests on ten halides of Tl or Pb, HSE06 without spin–orbit coupling missed the measured gap by 0.3 eV on average, either way.", "In our tests on five halides of Tl or Pb, HSE06's gap with the coupling was 0.4 to 1.0 eV narrower than the measured one.", "Coordinates of k are in the reciprocal axes of the conventional cell.", "The remaining notes are on the crystal's structure and ground state.", "Without spin–orbit coupling, the gap in r²SCAN+rVV10 of a halide of Tl or Pb is typically about 10% too narrow.", "With spin–orbit coupling a gap in r²SCAN+rVV10 is usually too narrow, so it needn't be nearer the real one than the gap without."], "caution": "Some of these results are doubtful; see the notes after them.", "values": {"refractive_index_at_long_wavelengths": 1.79, "electronic_permittivity": 3.19, "refractive_index_at_589_nm": 1.83, "birefringence_at_long_wavelengths": 0.008, "birefringence_at_589_nm": 0.01, "abbe_number": 24, "onset_of_direct_absorption_at_1_per_μm_eV": 4.6, "onset_above_band_gap_eV": 0.08, "onset_of_direct_absorption_at_10_per_μm_eV": 5.05, "direct_absorption_at_589_nm_per_μm": 0, "efficiency_of_an_ideal_solar_cell_0.5_μm_thick_by_direct_absorption_percent": 0.0}, "structure": {"cell": {"a": 8.237, "b": 14.258, "c": 8.203, "beta": 109.54}, "sites": [["Rb", "2a", 0, 0, 0], ["Rb", "4g", 0, 0.3311, 0], ["K", "2d", 0, 0.5, 0.5], ["Tl", "4h", 0, 0.1659, 0.5], ["Br", "4i", 0.2514, 0, 0.7424], ["Br", "8j", 0.2446, 0.3352, 0.7399]], "relaxed_in": "r²SCAN+rVV10", "starting_structure": "a calculated one from the Alexandria database"}, "ground_state": {"method": "r²SCAN+rVV10", "program": "dft", "energy_above_hull_meV_per_atom": 16, "magnetic_order": "none"}, "notes_on_the_results": {"notes": ["Every transition is moved up by 0.53 eV, which makes the least direct gap 4.52 eV, as in HSE06. That is also its band gap.", "The transition across r²SCAN+rVV10's least direct gap, at the zone-boundary point k = (0, 0, 0.5), is allowed: its Kane energy 2|p|²/m is 1.37 eV, as a mean over polarisations. That is summed over the 2 transitions within about 0.03 eV of the lowest.", "Some polarisation reaches 1 per μm at 4.54 eV, and at 4.95 eV all of them do, a spread of 0.41 eV. The first polarisation lies perpendicular to the ab plane and the last along b, 90° apart.", "Up to 12 eV, the mean ε₂, smoothed by 0.1 eV, has peaks of 2.2 at 5.5 eV, 7.1 at 6.1 eV, 4.0 at 7.0 eV and 3.4 at 9.2 eV.", "Spin–orbit coupling, which is left out, narrows the least direct gap by 0.22 eV, and may move the onsets by as much."]}, "run_times": {"this_property": ["HSE06 single point with band energies (12 atoms, 18 k-points, bands at 5 k-points): 24 s on 16 vCPUs (Intel Xeon).", "r²SCAN+rVV10 single point with independent-particle optics (12 atoms, 36 k-points, 129 bands, k·p interpolation between the k-points): 1.7 min on 4 vCPUs (Intel Xeon).", "r²SCAN+rVV10 single point with independent-particle optics (12 atoms, 36 k-points, 1 k-point for the optics, 36 empty bands): 55 s on 4 vCPUs (Intel Xeon).", "Together these used 17 vCPU-minutes."]}}